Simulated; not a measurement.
{"formula": "RhSbTe", "space_group": "Pca2_1", "property": "spin–orbit splittings at the band edges", "method": {"name": "r²SCAN with spin–orbit coupling", "program": "dft", "known_error": "In our tests on 11 semiconductors with no atom heavier than tellurium, r²SCAN's split-off energies were typically 5% under the measured ones (in Carrier and Wei, arXiv:cond-mat/0403409), while its gaps are usually too narrow, and its spin splittings have had only one test against measurement (Sakano et al., arXiv:1205.3005)."}, "notes": ["The bands, and so the gap, were made self-consistent with spin–orbit coupling, with no atom moved.", "Coordinates of k are in the reciprocal axes of the conventional cell."], "caution": "The crystal's structure or ground state is in some doubt; see the notes after the results.", "structure": {"cell": {"a": 6.448, "b": 6.459, "c": 6.443}, "sites": [["Rh", "4a", 0.0033, 0.2466, 0], ["Sb", "4a", 0.1278, 0.1199, 0.371], ["Te", "4a", 0.1249, 0.6271, 0.1235]], "relaxed_in": "r²SCAN", "starting_structure": "a calculated one from the Alexandria database"}, "values": {"r²SCAN_gap_without_the_coupling_eV": 0.41, "r²SCAN_gap_with_the_coupling_eV": 0.39, "valence_top_at": "near k = (0.35, 0.33, 0)", "conduction_bottom_at": "Γ", "valence_spin_splitting_meV": 39, "conduction_spin_splitting_meV": 0, "conduction_spin_splitting_coefficient_α_eV_Å": "under 0.05"}, "ground_state": {"method": "r²SCAN", "program": "dft", "energy_above_hull_meV_per_atom": 0, "magnetic_order": "none"}, "notes_on_the_results": {"notes": ["Without the coupling, the conduction edge at Γ has three levels within 198 meV. With it, the second pair of levels there lies 158 meV higher than the first, and the third 209 meV higher. The closest fit to one threefold level has a split-off energy of 49 meV. That doesn't count as a value, since unrelated levels can fit so small an energy by chance.", "Without the coupling, the valence edge isn't a threefold level that lies clear of the other bands, so it gets no split-off energy.", "Spins at the valence edge: the band's two branches lie 39 meV apart. The edge is a valley away from the k-points at which time reversal makes them meet, so it has no linear coefficient.", "Spins at the conduction edge: the band's two branches lie within 1 meV of each other. Near Γ they have no splitting that is linear in k, or one with a coefficient under 0.05 eV Å. The fit gives about 0.048, which is too small to be resolved here.", "The remaining notes are on the crystal's structure and ground state.", "Without spin–orbit coupling, a narrow gap in r²SCAN of a compound of Sb, Te, Hg or Tl can be too wide as well as too narrow."]}, "run_times": {"this_property": ["r²SCAN+SOC single point with band energies (12 atoms, 54 k-points, with a search for the band edges over many further k-points): 62 s on 16 vCPUs (AMD EPYC)."]}}